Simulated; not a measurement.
{"formula": "YbMn4Al8", "space_group": "I4/mmm", "property": "plasma frequency and Fermi velocity", "method": {"name": "r²SCAN", "program": "The DFT code and BoltzTraP2 26.3.1", "known_error": "In our tests on 28 metals, its plasma frequencies missed the measured ones by 13% in the median and were mostly too high, most of all in the magnets Fe and FeSn, at 1.7 and 2.6 times the measured."}, "notes": ["BoltzTraP2 interpolated the bands from 371 irreducible k-points. The sums over the Fermi surface are at 300 K, without spin–orbit coupling. The plasma frequency is Drude's, unscreened. All electrons are taken to have one mean free path λ, which isn't calculated. Correlations that make electrons heavier are left out.", "These are the figures of the magnetic order that is given, and can change much with that order.", "The remaining notes are on the crystal's structure and ground state.", "r²SCAN binds trivalent Yb too weakly, by about 0.6 eV for each Yb atom beyond its usual error, and divalent YbCl₂ by 0.4, in our tests against measurement. It also puts Yb's filled 4f levels too high, which narrows the gap of a compound of divalent Yb or closes it.", "r²SCAN can give a metal moments that are too large, or that the real one lacks, and can choose the wrong order."], "caution": "The crystal's structure or ground state is in some doubt; see the notes after the results.", "values": {"plasma_frequency_eV": 2.74, "rms_fermi_velocity_1e5_m_per_s": 2.8, "resistivity_times_mean_free_path_1e-16_ohm_m2": 20.4, "lowest_plasma_frequency_eV": 2.44, "highest_plasma_frequency_eV": 3.27, "resistivity_times_mean_free_path_along_best_axis_1e-16_ohm_m2": 13.7, "resistivity_times_mean_free_path_along_worst_axis_1e-16_ohm_m2": 27.0}, "structure": {"cell": {"a": 8.892, "c": 5.09}, "sites": [["Yb", "2a", 0, 0, 0], ["Mn", "8f", 0.25, 0.25, 0.25], ["Al", "8i", 0.3414, 0, 0], ["Al", "8j", 0.2789, 0.5, 0]], "relaxed_in": "r²SCAN", "starting_structure": "a calculated one from the Materials Project"}, "ground_state": {"method": "r²SCAN", "program": "dft", "energy_above_hull_meV_per_atom": 1, "magnetic_order": "antiferromagnetic"}, "notes_on_the_results": {"notes": ["The plasma frequency is 2.44 eV in the ab plane and 3.27 along c, with a root mean square of 2.74. On their own k-mesh, these sums have 0.57 states per eV and atom at the Fermi level.", "The resistivity times λ is 27.0 × 10⁻¹⁶ Ω m² in the ab plane and 13.7 along c, with a harmonic mean of 20.4.", "The remaining notes are on the crystal's structure and ground state.", "A non-collinear magnetic order, of which none was calculated, is likely to be lower.", "Against the structure on which the magnetic orders were first compared, the lowest one's relaxation strains the crystal by up to 2.3%.", "Spin–orbit coupling takes the ground state's density of states at the Fermi level from 0.56 to 0.77 per eV per atom. So large a change may come from a sharp peak, and is then unreliable."]}, "run_times": {"this_property": ["r²SCAN single point with band energies, 8 runs (26 atoms, 250 k-points, spin-polarised): from 58 s (bands at 64 k-points) to 2.5 min (bands at 320 k-points) on 16 vCPUs (AMD EPYC), summing to 14 min.", "BoltzTraP2, band interpolation and Boltzmann transport, 4 runs (26 atoms, 48 bands): from 5 s (30 irreducible k-points) to 8 s (371 irreducible k-points) on 4 vCPUs (Intel Xeon), summing to 24 s.", "Together these used 3.9 vCPU-hours."]}}